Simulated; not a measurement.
{"material": "A free film of brookite (Pbca) TiO2 with (010) faces, 6 layers of cations thick, at its crystal's own lattice, bare", "series": ["A free film of TiO2, about 1.5 nm thick, at its crystal's own lattice, bare. What changes is the phase and its face.", "A free film of brookite (Pbca) TiO2 with (010) faces, at its crystal's own lattice, bare. What changes is the thickness.", "A free film of brookite (Pbca) TiO2 with (010) faces, 6 layers of cations thick, at its crystal's own lattice, with both faces ended alike. What changes is the ending."], "method": "Plane-wave PAW DFT in VASP 6.6.1, with static nuclei and a 600 eV cutoff, on a neutral periodic film of Ti24O48 with 14 Å of vacuum and a dipole correction. It was cut from the crystal's r²SCAN+rVV10 structure (indexed on a cell of 9.167, 5.441 and 5.123 Å at 90.0°, 90.0° and 90.0°), with a face of 5.123 × 9.167 Å at 90.0°. Energies are on a 2×1 k-mesh that is shifted off Γ. Levels are on a 2×2 one with Γ, which can miss a band's edge, and so are HSE06's energies, as differences from r²SCAN+rVV10's. One-shot HSE06 is HSE06's energy and levels on r²SCAN+rVV10's orbitals, without self-consistency. There is no vibrational energy, substrate or electrode. The learned potential PET-MAD, with an electrostatic term of ours, relaxed 963 arrangements of a face on 3 cuts of the crystal, with the inside held, and then 21 whole films. With its steps, r²SCAN+rVV10 relaxed 1 structure. No larger cell was searched, and no other phase unless the film fell into it. Every atom was free, with no symmetry. The other functionals' values are single points on that structure and on its crystal's. By our own marks, a film keeps its phase if at most a twentieth of its middle layers' bonds break, as few are new, and as vectors they lie within 0.35 Å of the crystal's on average. A bond that moves by over 1.2 Å counts as broken.", "known_errors": ["r²SCAN+rVV10's bare surface energies, as means over Wulff shapes, against 17 measured on oxides, nearly all by calorimetry on powders: 28% off on average (our mark is 25%), and 7 are too large in size; the changes between them are 79% off (mark 50%), and 37 of 49 go the right way. This missed our marks. The measurements disagree too: monoclinic ZrO2 has 3.45 J/m² by its heat of solution (Radha et al., 2009), and 1.93 by that of adsorbing water (Drazin and Castro, 2015).", "r²SCAN+rVV10's shifts of the outer atoms, against 18 from diffraction on TiO2, Al2O3, MgO and ZnO: 64% off on average (our mark is 40%), and 12 are too large in size; 16 of 18 have the right sign. This missed our marks.", "The crystals' ionisation energies in HSE06, one-shot or self-consistent, against 9 from photoemission on oxides and GaN: 7% off on average (our mark is 10%), and 3 are too large in size; the changes between them are 71% off (mark 50%), and 24 of 27 go the right way. This missed our marks.", "A search with twice the effort, from another seed, found a lower form, by over 0.02 J/m², in 0 of 40 bare films that keep their phase. The largest gain was 0.00 J/m², or 0% of their mean surface energy.", "The records give the forms so found, but a film with no such start may have missed as much.", "In PBEsol, Quantum ESPRESSO's energies for each area differ from VASP's by 1.1% on average, in 82 of our bare films.", "On average over the 83 of our bare TiO2 films that had both, one-shot HSE06 differs from self-consistent HSE06 by 1.2% in the energy for each area, -0.04 eV (-0.4%) in the ionisation energy and +0.40 eV (+10.1%) in the gap.", "All these functionals put the anatase, brookite and α-PbO₂-type crystals under rutile, but calorimetry has the first two 27 and 7 meV per cation over it (Ranade et al., 2002), so comparisons of TiO2's phases are biased against rutile."], "thickness_at_the_crystal's_density_nm": 1.63, "r²SCAN+rVV10_phase": "Of the 72 bonds that its middle has as cut, it has broken 0, and it has made 0 new. As vectors they lie 0.05 Å from the crystal's. The coordination there is 5.7. So it keeps its phase.", "energies": {"about": "The film's energy over that of its crystal, for the area of its two faces, so it's their mean.", "surface_energy_J_per_m2": {"r²SCAN+rVV10": 1.282, "r²SCAN": 1.061, "PBEsol": 0.95, "LDA": 1.192, "one-shot HSE06": 0.908, "spread_as_percent_of_the_main_value": 29}, "the_compound's_usual_phase": "rutile (P4₂/mnm)", "the_film's_energy_over_that_phase's_crystal_meV_per_cation": {"r²SCAN+rVV10": 297.4, "r²SCAN": 230.5, "PBEsol": 190.1, "LDA": 259.4, "one-shot HSE06": 179.0}, "its_own_crystal's_part_of_that_meV_per_cation": {"r²SCAN+rVV10": -15.8, "r²SCAN": -28.7, "PBEsol": -41.9, "LDA": -31.7, "one-shot HSE06": -42.7}}, "r²SCAN+rVV10_stress": {"about": "The film's stress beyond its crystal's, as the mean of its two faces. It's positive where a face would shrink, and x is along the cell's first axis.", "surface_stress_N_per_m": {"xx": 0.74, "yy": -2.24, "xy": 0.0}}, "levels_eV": {"the_top's_vacuum_over_the_bottom's": {"r²SCAN+rVV10": 0.0, "r²SCAN": 0.0, "PBEsol": 0.0, "LDA": 0.0}, "about_the_edges": "Against the vacuum beside each face. The film's own edges are its last filled and first empty levels, wherever in the film they lie. The crystal's edges are those of the bulk, placed by the mean potential at the middle layers' cations, so they leave out surface states and confinement.", "the_film's_own_edges": {"r²SCAN+rVV10": {"top": {"ionisation_energy": 7.58, "electron_affinity": 4.49}, "bottom": {"ionisation_energy": 7.58, "electron_affinity": 4.49}, "gap": 3.09}, "one-shot HSE06": {"top": {"ionisation_energy": 8.27, "electron_affinity": 3.66}, "bottom": {"ionisation_energy": 8.28, "electron_affinity": 3.66}, "gap": 4.62}}, "the_crystal's_edges": {"r²SCAN+rVV10": {"top": {"ionisation_energy": 7.44, "electron_affinity": 4.72}, "bottom": {"ionisation_energy": 7.44, "electron_affinity": 4.72}, "gap": 2.72}, "one-shot HSE06": {"top": {"ionisation_energy": 8.12, "electron_affinity": 3.89}, "bottom": {"ionisation_energy": 8.13, "electron_affinity": 3.9}, "gap": 4.23}}}, "r²SCAN+rVV10_structure": {"about": "Coordinations are Hoppe's effective ones, with their weighted bond lengths. An anion's charge is Bader's, with its hydrogens'. A face's anions are those down to 1.2 Å under its outer layer of cations.", "space_group_within_0.05_A": "Pca2_1", "its_cut_leaves_two_like_faces": true, "the_crystal": {"coordination": 5.8, "bond_A": 1.943, "bader_charge_e": 2.35, "anions": ["16 O on 3 cations at 1.96 Å, -1.18 e"]}, "layers_of_cations_from_the_top": {"coordination": [4.5, 5.5, 5.7, 5.7, 5.5, 4.5], "bond_A": [1.873, 1.932, 1.939, 1.939, 1.931, 1.873], "bader_charge_e": [2.26, 2.33, 2.34, 2.34, 2.33, 2.26]}, "spacings_between_them_A": [2.692, 2.72, 2.719, 2.72, 2.692], "their_changes_from_the_crystal's_percent": [-1.1, 0.0, -0.1, 0.0, -1.1], "each_face's_anions_and_any_foreign_ones_inside": {"top": ["4 O on 2 cations at 1.83 Å, -1.08 e", "4 O on 3 cations at 1.94 Å, -1.17 e"], "bottom": ["4 O on 2 cations at 1.83 Å, -1.08 e", "4 O on 3 cations at 1.94 Å, -1.17 e"]}, "cell_A": [[5.123, 0.0, 0.0], [0.0, 9.167, 0.0], [0.0, 0.0, 29.5]], "fractional_positions": {"O": "0.1101 0.0080 0.7634; 0.3907 0.5080 0.7634; 0.9283 0.7280 0.7556; 0.5723 0.2279 0.7556; 0.4340 0.7734 0.7114; 0.0667 0.2733 0.7114; 0.8026 0.9893 0.7000; 0.6981 0.4894 0.6999; 0.1905 0.4915 0.6658; 0.3102 0.9915 0.6657; 0.9430 0.7627 0.6621; 0.5577 0.2628 0.6621; 0.0438 0.2300 0.6176; 0.4569 0.7301 0.6176; 0.6820 0.0083 0.6100; 0.8190 0.5083 0.6100; 0.3158 0.5111 0.5735; 0.1851 0.0111 0.5735; 0.9592 0.7333 0.5675; 0.5415 0.2333 0.5675; 0.4620 0.7693 0.5254; 0.0388 0.2693 0.5254; 0.8160 0.9906 0.5185; 0.6845 0.4906 0.5184; 0.1845 0.4907 0.4816; 0.3160 0.9906 0.4815; 0.5388 0.2693 0.4746; 0.9620 0.7693 0.4746; 0.4593 0.7333 0.4325; 0.0415 0.2333 0.4325; 0.6851 0.0111 0.4265; 0.8158 0.5111 0.4265; 0.3190 0.5082 0.3900; 0.1819 0.0083 0.3900; 0.9569 0.7300 0.3824; 0.5438 0.2300 0.3824; 0.0577 0.2628 0.3379; 0.4430 0.7627 0.3379; 0.8101 0.9914 0.3343; 0.6905 0.4915 0.3342; 0.1980 0.4893 0.3001; 0.3026 0.9893 0.3000; 0.5668 0.2733 0.2886; 0.9339 0.7733 0.2886; 0.0723 0.2279 0.2444; 0.4284 0.7279 0.2444; 0.8907 0.5079 0.2366; 0.6100 0.0080 0.2366", "Ti": "0.6263 0.6324 0.7390; 0.8744 0.1324 0.7390; 0.0950 0.8593 0.7200; 0.4057 0.3593 0.7200; 0.8840 0.3733 0.6536; 0.6167 0.8733 0.6536; 0.1309 0.6321 0.6229; 0.3698 0.1321 0.6229; 0.6339 0.6295 0.5625; 0.8667 0.1295 0.5625; 0.1359 0.8712 0.5297; 0.3649 0.3713 0.5297; 0.8649 0.3713 0.4703; 0.6359 0.8712 0.4703; 0.3667 0.1295 0.4375; 0.1339 0.6295 0.4375; 0.8698 0.1321 0.3771; 0.6309 0.6321 0.3771; 0.3841 0.3733 0.3464; 0.1166 0.8733 0.3464; 0.9058 0.3593 0.2800; 0.5949 0.8593 0.2800; 0.3744 0.1324 0.2610; 0.1264 0.6324 0.2610"}}, "run_times": ["a crystal's r²SCAN+rVV10 relaxation in VASP, with steps from PET-MAD (24 atoms): 976 s on 16 vCPUs (Intel Xeon).", "a search of the faces with the learned potential PET-MAD, 3 runs (72 atoms): 249 to 487 s each on 16 vCPUs (AMD EPYC, Intel Xeon).", "a film's r²SCAN+rVV10 relaxation in VASP, with steps from PET-MAD (72 atoms): 1,077 s on 16 vCPUs (Intel Xeon).", "relaxations with the learned potential PET-MAD (72 atoms): 33 s on 8 vCPUs (AMD EPYC).", "a film's single points in VASP, in r²SCAN+rVV10, r²SCAN, PBEsol and the LDA, with Bader's charges by critic2 (72 atoms): 1,986 s on 16 vCPUs (AMD EPYC).", "a film's one-shot HSE06 single point in VASP, after one in r²SCAN+rVV10 (72 atoms): 1,507 s on 32 vCPUs (Intel Xeon).", "a crystal's single points in VASP, in r²SCAN+rVV10, r²SCAN, PBEsol and the LDA, with Bader's charges by critic2, 2 runs (6 to 24 atoms): 170 to 561 s each on 8 vCPUs (AMD EPYC).", "a crystal's one-shot HSE06 single point in VASP, after one in r²SCAN+rVV10, 2 runs (24 atoms): 275 to 318 s each on 16 vCPUs (AMD EPYC).", "a crystal's single points in VASP, in r²SCAN+rVV10, r²SCAN, PBEsol and the LDA, with Bader's charges by critic2 (24 atoms): 640 s on 16 vCPUs (AMD EPYC).", "a crystal's r²SCAN+rVV10 relaxation in VASP, with steps from PET-MAD (6 atoms): 218 s on 8 vCPUs (AMD EPYC).", "a crystal's one-shot HSE06 single point in VASP, after one in r²SCAN+rVV10 (6 atoms): 351 s on 8 vCPUs (AMD EPYC)."]}